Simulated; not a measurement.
{"formula": "RbZnBP2O8", "space_group": "P-1", "property": "spin–orbit splittings at the band edges", "method": {"name": "r²SCAN with spin–orbit coupling", "program": "dft", "known_error": "In our tests on 11 semiconductors with no atom heavier than tellurium, r²SCAN's split-off energies were typically 5% under the measured ones (in Carrier and Wei, arXiv:cond-mat/0403409), while its gaps are usually too narrow, and its spin splittings have had only one test against measurement (Sakano et al., arXiv:1205.3005)."}, "notes": ["The bands, and so the gap, were made self-consistent with spin–orbit coupling, with no atom moved.", "The crystal has an inversion, which with time reversal keeps every level twofold, so no band's spins are split.", "Coordinates of k are in the reciprocal axes of the conventional cell.", "The remaining notes are on the crystal's structure and ground state.", "The gap in r²SCAN is typically 20 to 30% too narrow, by our tests."], "values": {"r²SCAN_gap_without_the_coupling_eV": 5.75, "r²SCAN_gap_with_the_coupling_eV": 5.75, "valence_top_at": "near k = (0, 0.25, −0.5)", "conduction_bottom_at": "Γ", "valence_spin_splitting_meV": 0, "valence_spin_splitting_coefficient_α_eV_Å": 0, "conduction_spin_splitting_meV": 0, "conduction_spin_splitting_coefficient_α_eV_Å": 0}, "structure": {"cell": {"a": 7.46, "b": 7.632, "c": 7.855, "alpha": 118.78, "beta": 101.7, "gamma": 103.62}, "sites": [["Rb", "2i", 0.229, 0.3367, 0.0852], ["Zn", "2i", 0.3016, 0.7058, 0.7585], ["B", "2i", 0.2016, 0.9251, 0.4314], ["P", "2i", 0.0499, 0.2211, 0.4158], ["P", "2i", 0.465, 0.8877, 0.2234], ["O", "2i", 0.0519, 0.7515, 0.4225], ["O", "2i", 0.0935, 0.818, 0.7797], ["O", "2i", 0.095, 0.0127, 0.3353], ["O", "2i", 0.2379, 0.4206, 0.5201], ["O", "2i", 0.3036, 0.8139, 0.3005], ["O", "2i", 0.3356, 0.0967, 0.6467], ["O", "2i", 0.4118, 0.6993, 0.0009], ["O", "2i", 0.4808, 0.1006, 0.2484]], "relaxed_in": "r²SCAN", "starting_structure": "a measured one from the Crystallography Open Database"}, "ground_state": {"method": "r²SCAN", "program": "dft", "energy_above_hull_meV_per_atom": 0, "magnetic_order": "none"}, "notes_on_the_results": {"notes": ["Without the coupling, neither edge is a threefold level that lies clear of the other bands, so no split-off energy is given."]}, "run_times": {"this_property": ["r²SCAN+SOC single point with band energies (26 atoms, 3×3×3 k-mesh, with a search for the band edges over many further k-points): 26 s on 16 vCPUs (AMD EPYC)."]}}